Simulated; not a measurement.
{"formula": "KF", "space_group": "Fm-3m", "property": "the electronic and static permittivities, Born charges and optical vibrations at Γ", "method": {"name": "the dielectric response, starting from the crystal as relaxed in revPBE+D3", "program": "our DFT code", "run_in": "revPBE+D3", "as_run": ["Our DFT code calculated the response to a field and the vibrations at Γ by perturbation theory in revPBE+D3, for the relaxed crystal."], "by_quantity": ["birefringence: revPBE+D3, of the electrons alone, at long wavelengths; in size", "refractive index: revPBE+D3, of the electrons alone, at long wavelengths"], "in_general": "Perturbation theory gives the electronic permittivity and, except in most magnets, the Born charges. Where it can't take the ground state's functional, another stands in. Harmonic vibrations give the ions' part. Against measurements, r²SCAN's electronic permittivity was typically 5% off (HSE06's 2%), at worst 31% high or 66% low, and the top frequency 3%. Across 120 crystals, r²SCAN's static permittivity was typically 4% off below 20, and 21% above. Our DFT code gives the electrons' response and force constants. A repeat uses VASP. Our own scripts take slopes where runs give only forces or Berry phases, impose symmetry and sum rules, find the modes, and apply Gonze and Lee's formulas."}, "notes": ["Our DFT code calculated the response to a field and the vibrations at Γ by perturbation theory in revPBE+D3, for the relaxed crystal."], "structure": {"cell": {"a": 5.41}, "sites": [["K", "4a", 0, 0, 0], ["F", "4b", 0.5, 0.5, 0.5]], "relaxed_in": "revPBE+D3", "starting_structure": "a measured one from the Crystallography Open Database"}, "values": {"electronic_permittivity": 1.94, "static_permittivity": 6.1, "refractive_index": 1.393, "birefringence": 0, "lowest_optical_vibration_at_Γ_in_cm⁻¹": 174, "highest_vibration_at_Γ_without_the_longitudinal_shift_in_cm⁻¹": 174, "highest_vibration_at_Γ_with_the_longitudinal_shift_in_cm⁻¹": 308}, "notes_on_the_results": {"notes": ["Electronic permittivity ε∞, with the ions held: 1.94. Well below the gap and above the vibrations, the mean gives a refractive index of 1.393.", "Born charges in e, as means over directions: K +1.14, F −1.14.", "Static permittivity, with the ions free and the cell held: 6.12. The ions' part comes from the vibration at 174 cm⁻¹, whose kinetic energy is 67% F and 33% K.", "Optical vibrations at Γ, without the longitudinal shift, in cm⁻¹: 174* (×3). Those marked * are infrared-active. With the field that a long polar wave brings, the highest frequency in any direction is 308 cm⁻¹."]}, "run_times": {"this_calculation": ["Our DFT code, revPBE+D3 DFPT Γ-point phonons, permittivity and Born charges with their ground state (2 atoms, 6×6×6 k-mesh): 2 s on 4 vCPUs (Intel Xeon)."]}}